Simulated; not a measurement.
{"formula": "CdSnCl4", "space_group": "P2/m", "property": "band gap", "method": {"name": "HSE06, without phonons or spin–orbit coupling, but for the values that name the coupling", "program": "dft", "known_error": "In our tests on 31 oxides and halides of Zn, Cd, Ga, In, Ge, Sn or Sb, HSE06's gap was nearly always narrower than the measured one, by 0.55 eV on average."}, "notes": ["HSE06's band edges were sought on its k-mesh, at points where the ground state's bands lie at or near their edges, and where its own levels pointed to a narrower gap. So a place that symmetry doesn't fix is usually taken from those bands, and is only rough.", "The change that spin–orbit coupling makes to the gap is from HSE06 made self-consistent with it.", "Coordinates of k are in the reciprocal axes of the conventional cell."], "structure": {"cell": {"a": 5.785, "b": 3.96, "c": 7.096, "beta": 91.62}, "sites": [["Cd", "1a", 0, 0, 0], ["Sn", "1f", 0, 0.5, 0.5], ["Cl", "2m", 0.2616, 0, 0.3126], ["Cl", "2n", 0.2436, 0.5, 0.8544]], "relaxed_in": "r²SCAN+rVV10", "starting_structure": "a calculated one from the Alexandria database"}, "values": {"band_gap_eV": 3.73, "gap_type": "indirect", "valence_top_at": "zone-boundary point k = (0, 0, 0.5)", "conduction_bottom_at": "near k = (0.28, 0, 0)", "least_direct_gap_eV": 4.01, "least_direct_gap_at": "zone-boundary point k = (0.5, 0, 0)", "band_gap_with_spin_orbit_eV": 3.69, "least_direct_gap_with_spin_orbit_eV": 3.96}, "ground_state": {"method": "r²SCAN+rVV10", "program": "dft", "energy_above_hull_meV_per_atom": 63, "band_gap_eV": 3.11, "band_gap_with_spin_orbit_eV": 3.07, "magnetic_order": "none"}, "run_times": {"this_property": ["HSE06 single point with band energies, 2 runs (6 atoms): 10 s (32 k-points, bands at 7 k-points) and 10 s (45 k-points, bands at 4 k-points) on 16 vCPUs (Intel Xeon).", "HSE06+SOC single point with band energies (6 atoms, 45 k-points, bands at 4 k-points): 29 s on 16 vCPUs (AMD EPYC).", "Together these used 13 vCPU-minutes."]}}